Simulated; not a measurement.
{"formula": "Yb2Sn", "space_group": "P6_3/mmc", "property": "orbital make-up of the electronic states", "method": {"name": "r²SCAN, with Löwdin's projections of the states", "program": "our DFT code", "known_error": "In our tests on 61 crystals, our DFT code and VASP agreed within 0.05 eV on a centre and 1 point on a share nine times in ten, but another choice of orbitals often changes a share by 10 to 60% of itself, and typically moves a centre by 0.1 eV, or by 0.3 for an early metal's d and 0.7 for a metal's p."}, "notes": ["Our DFT code projects the states on free atoms' orbitals, made orthogonal by Löwdin's method, and our own script averages over energy, so counts and shares are approximate.", "A shell's centre is the mean energy of the middle 80% of its filled states, over all its element's atoms, and its marks are the means around their 10% and 90% points. Its count includes its share of the bonds, so a formally empty shell has one too.", "Energies are from the Fermi level, and states are counted down to −12 eV, or −17 for Yb 5d, Sn 5s and Sn 5p. A shell may have gaps between its marks, so its centre is a mean and needn't be a level. Weight in a distant band can pull a mark far out, and the centre too.", "Densities of states are of both spins, and are converged to about 5%, except beside narrow peaks and in dips. Those at the Fermi level are averaged over about 0.1 eV, so beside a steep edge they take in its tail.", "The rest of the states lies in shells that aren't named, such as most elements' outer s, or in no orbital, as between the atoms. Most metals' empty p shells aren't projected on, so their neighbours' counts and shares take in part of that weight.", "The d shell of Yb is wide enough to take in part of the neighbours' states, so its weight in the filled states and at the Fermi level can be too high.", "These states are calculated without spin–orbit coupling, which would split Sn 5p and Yb 4f.", "The remaining notes are on the crystal's structure and ground state.", "r²SCAN binds trivalent Yb too weakly, by about 0.6 eV for each Yb atom beyond its usual error, and divalent YbCl₂ by 0.4, in our tests against measurement. It also puts Yb's filled 4f levels too high, which narrows the gap of a compound of divalent Yb or closes it."], "caution": "Some of these results are doubtful; see the notes after them.", "values": {"filled_shells": {"Yb 5d": {"electrons_per_atom": 1.6, "centre_eV": -2.62, "lower_mark_eV": -7.4, "upper_mark_eV": -0.5}, "Yb 4f": {"electrons_per_atom": 13.8, "centre_eV": -0.25, "lower_mark_eV": -0.4, "upper_mark_eV": -0.2}, "Sn 5s": {"electrons_per_atom": 1.1, "centre_eV": -7.45, "lower_mark_eV": -8.1, "upper_mark_eV": -5.8}, "Sn 5p": {"electrons_per_atom": 2.9, "centre_eV": -2.06, "lower_mark_eV": -3.6, "upper_mark_eV": -1.0}}, "states_at_the_fermi_level_per_eV_per_atom": 0.73, "mean_states_per_eV_per_atom_in_ranges_from_the_fermi_level": {"−1.5 to 0 eV": 6.62, "−0.3 to 0 eV": 23.15, "0 to 0.3 eV": 0.29, "0 to 1.5 eV": 0.72}, "shares_at_the_fermi_level_percent": {"Yb 4f": 87, "Yb 5d": 8, "Sn 5p": 4, "the rest": 1}, "states_at_the_fermi_level_per_eV_per_atom_of_its_element": {"Yb 5d": 0.085, "Yb 4f": 0.96, "Sn 5s": 0.002, "Sn 5p": 0.087}}, "structure": {"cell": {"a": 5.323, "c": 6.847}, "sites": [["Yb", "2a", 0, 0, 0], ["Yb", "2c", "1/3", "2/3", 0.25], ["Sn", "2d", "1/3", "2/3", 0.75]], "relaxed_in": "r²SCAN", "starting_structure": "a measured one from the Crystallography Open Database"}, "ground_state": {"method": "r²SCAN", "program": "our DFT code", "energy_above_hull_meV_per_atom": 0, "magnetic_order": "none"}, "notes_on_the_results": {"notes": ["Averaged over about 0.1 eV, the curve that gives the ranges' means has 1.655 at its own Fermi level, so the figures at the Fermi level depend much on how the states are smeared and sampled.", "Within 1.5 eV of the Fermi level the density of states, per eV and atom and averaged over about 0.1 eV, is highest (37.40) at −0.25 eV. It stays above half of that from −0.38 to −0.12 eV. Within 1.5 eV of the Fermi level it is lowest (0.11) at −0.80 eV.", "The remaining notes are on the crystal's structure and ground state.", "One compound that might be among its lowest competing phases, Yb₅Sn₃ (from the Materials Project, space group P6_3/mcm, with 16 atoms in its primitive cell), went uncalculated, so the energy above the hull may be too low.", "Learned potentials relaxed some other structures of this formula and put them higher, and DFT didn't calculate them, so one may still be lower.", "Spin–orbit coupling takes the ground state's density of states at the Fermi level from 0.73 to 7.49 per eV per atom. So large a change may come from a sharp peak, and is then unreliable."]}, "run_times": {"this_property": ["Our DFT code, r²SCAN single point with density of states (6 atoms, 320 k-points, 1,960-point k-mesh for the density of states): 45 s on 4 vCPUs (AMD EPYC)."]}}